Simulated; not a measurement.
{"title": "Diffusion of Y through NbAl₃, by Al vacancies", "series": ["Guests in NbAl₃, on the Al site", "Y in intermetallic compounds, on a host atom's site"], "method": "Plane-wave PAW DFT in our DFT code, in a neutral periodic cell of the ideal crystal, of fixed size, at 0 K, with no zero-point energy or spin–orbit coupling. The learned potential PET-OMat-S 1.0 proposed starting structures, and gives none of the values. r²SCAN relaxed them with quicker settings: a 2×2×2 k-mesh, a smearing of 0.2 eV, coarser grids, larger cores for a host's late metals, and plane waves that fade out around 390 eV. r²SCAN's energies are single points at those structures, on a 6×6×5 mesh (interpolated from a coarser one) with that cutoff at 390 eV and a search for lower electronic and magnetic states, and are extrapolated from a smearing of 0.1 eV to none. PBEsol, RPBE and optB86b-vdW gave single points on the coarse mesh, with spin only where r²SCAN has moments and with those structures stretched to each one's own lattice, and take r²SCAN's correction for the mesh.", "search": "The potential found 17 forms and tried 60 paths between them. r²SCAN then made 15 relaxations, screened the saddles that could matter by single points, and made 5 climbing-image elastic bands, from bent starts. No saddle's vibrations were calculated. The search allows one vacancy, within 5.2 Å of the guest, and at most one host atom on a wrong site, so it leaves out clusters of vacancies. This is diffusion through the perfect lattice, while in a real film grain boundaries are often much faster.", "definitions": "The migration barrier is the highest saddle of the lowest path found on which the guest can travel without end, over the defect's lowest form. The pair has to travel as a whole, so the vacancy must also get round the guest, or leave it and come back. A binding energy is positive where the two attract. The activation energies are the highest saddle over the lone guest on its site, with and without the cost of making the vacancy, and hold at low temperature while few guests are paired. But where a vacancy costs less than the binding energy, most guests on these sites are paired in equilibrium, so the one with equilibrium vacancies counts from the pair, and equals the migration barrier. Clusters aren't allowed for. A guest that prefers another sort of site has to pay that difference too. A removed host atom goes to a reservoir at either of two limits. Each is where the host meets that pure element (body-centred cubic Nb; face-centred cubic Al) or, if that comes first, where the other element's vacancies cost nothing. Each method has its own limits, which are named as in r²SCAN. These are outer bounds, which ignore antisites, the host's other compounds and any that the guest would form. A relaxation volume is by how much the defect would swell the crystal at a fixed shape (which the bulk modulus also assumes), and directions are on the conventional cell's three axes.", "known_errors": "Against measurements, the main method's activation energies with equilibrium vacancies, taken at a pure element's chemical potential or midway between the two and not at these records' narrower limits, were 51% off on average (2.25 eV, and at worst 101% too high, for Mo in MoSi₂) for 10 cases in TiC, ZrC, NbC, NiAl, MoSi₂, TiSi₂, CoSi₂ and TiN, and 9 were too high. That misses our mark for the values. The other functionals erred alike. The cell's size and the search's limits explain a part. The rest, which wasn't tested, is probably that real samples are off stoichiometry, and diffuse by clusters of defects or along boundaries. So diffusion in a real film may be many decades faster. The barrier wasn't checked apart from the other terms. In tests, a final mesh 1.6 times as dense moved 9 barriers by 0.01 eV on average (0.4% of their size, and 0.03 eV at most), and 21 vacancies' formation energies by 0.03 eV on average (1.4% of their size, and 0.13 eV at most). Cells of twice the size moved 14 barriers by 0.09 eV on average (3.0% of their size, and 0.39 eV at most), and 12 vacancies' formation energies by 0.07 eV on average (2.3% of their size, and 0.29 eV at most). VASP in our DFT code's place moved 7 barriers by 0.01 eV on average (0.3% of their size, and 0.02 eV at most), and 4 vacancies' formation energies by 0.01 eV on average (0.3% of their size, and 0.02 eV at most). The search can miss a lower path or form. Of 53 routes that a test searched again, twice as hard and with other potentials, 4 ended with a saddle or a resting form over 0.1 eV lower, and 2 with one that much higher, by up to 23% of the barrier. Binding energies are less sure in proportion. The denser mesh moved 7 of them by 0.03 eV on average (9% of their size, and 0.06 eV at most), and the larger cells moved 10 by 0.04 eV (10%, and 0.14 eV at most).", "host": {"name": "NbAl₃", "structure": "TiAl₃ type", "space_group": "I4/mmm (139)", "r²SCAN lattice constants, Å": [3.835, 3.835, 8.579], "r²SCAN bulk modulus, GPa": 136, "supercell": "108 sites, at least 11.5 Å from their images", "formation energy, eV per atom": {"r²SCAN": -0.48, "PBEsol": -0.42, "RPBE": -0.42, "optB86b-vdW": -0.42}, "r²SCAN mean Bader charges, e": {"Nb": -0.58, "Al": 0.19}, "r²SCAN chemical potentials, in eV from the pure elements'": {"Nb-rich": {"Nb": 0.0, "Al": -0.64}, "Al-rich": {"Nb": -1.93, "Al": 0.0}}}, "values": {"migration barrier, eV": {"r²SCAN": 1.84, "PBEsol": 1.69, "RPBE": 1.6, "optB86b-vdW": 1.61}, "vacancy's formation energy, eV": {"against pure Al": {"r²SCAN": 2.42, "PBEsol": 2.29, "RPBE": 2.06, "optB86b-vdW": 2.18}, "Nb-rich": {"r²SCAN": 1.78, "PBEsol": 1.73, "RPBE": 1.5, "optB86b-vdW": 1.62}, "Al-rich": {"r²SCAN": 2.42, "PBEsol": 2.29, "RPBE": 2.06, "optB86b-vdW": 2.18}}, "activation energy with equilibrium vacancies, eV": {"Nb-rich": {"r²SCAN": 3.27, "PBEsol": 3.1, "RPBE": 2.79, "optB86b-vdW": 2.92}, "Al-rich": {"r²SCAN": 3.91, "PBEsol": 3.66, "RPBE": 3.35, "optB86b-vdW": 3.48}}, "binding energy of the lowest pair, eV": {"r²SCAN": 0.36, "PBEsol": 0.32, "RPBE": 0.3, "optB86b-vdW": 0.31}, "activation energy at a fixed concentration of vacancies, eV": {"r²SCAN": 1.48, "PBEsol": 1.37, "RPBE": 1.3, "optB86b-vdW": 1.31}, "the path's highest hop that moves the guest": {"in which": "an atom of Al moves 2.44 Å and the guest moves 1.36 Å", "its top over the lowest pair, eV": {"r²SCAN": 1.84, "PBEsol": 1.69, "RPBE": 1.6, "optB86b-vdW": 1.61}}, "directions": "That barrier is for travel within the (0 0 1) plane or any equivalent. A vacancy that goes further than 5.2 Å from the guest wasn't tried, and might open more directions at that barrier.", "migration barrier in all three dimensions (an upper bound), eV": {"r²SCAN": 2.5, "PBEsol": 2.34, "RPBE": 2.21, "optB86b-vdW": 2.22}, "agreement": "r²SCAN, PBEsol, RPBE and optB86b-vdW put the migration barrier from 1.60 to 1.84 eV, a spread of 13% of r²SCAN's value."}, "rates": {"about": "Each is log₁₀ of a rate in s⁻¹, as ν exp(−E/kT) with that functional's energy. ν is 5.2 THz, the frequency in a sine-shaped well of the limiting hop's r²SCAN height, length and mass. That leaves out the entropy and the number of equivalent hops, which can add two or more decades, and an error of 0.1 eV is 0.75 decades at 400 °C.", "one pair's passages over the highest saddle": {"100 °C": {"r²SCAN": -12.2, "PBEsol": -10.1, "RPBE": -8.9, "optB86b-vdW": -9.1}, "400 °C": {"r²SCAN": -1.1, "PBEsol": 0.1, "RPBE": 0.8, "optB86b-vdW": 0.7}, "800 °C": {"r²SCAN": 4.1, "PBEsol": 4.8, "RPBE": 5.2, "optB86b-vdW": 5.1}}}, "the lowest form, in r²SCAN": {"form": "The guest lies off the sites, 1.34 Å from the nearest. Empty sites: Al (1.3 Å from the guest), Al (1.4 Å from the guest).", "guest's nearest atoms' distances, Å": {"Nb": [2.75, 2.75], "Al": [2.85, 2.85, 3.01, 3.01, 3.02, 3.02]}, "guest's Bader charge, e": 1.32, "guest's Bader volume, Å³": 15.6, "guest's moment, μB": 0.0, "relaxation volume, Å³": 9.5, "atoms around the guest (x y z from it, Å)": "Nb 1.05 -1.03 2.33; Nb -1.03 1.05 -2.33; Al -0.95 0.97 2.51; Al 0.97 -0.95 -2.51; Al 0.96 -2.85 0.01; Al -2.85 0.96 -0.01; Al -0.94 2.87 -0.01; Al 2.87 -0.94 0.00"}, "the highest saddle, in r²SCAN": {"on a hop in which": "an atom of Al moves 2.44 Å and the guest moves 1.36 Å", "guest's nearest atoms' distances, Å": {"Al": [2.81, 2.87, 2.88, 2.93, 2.95, 2.98, 3.02, 3.04, 3.44], "Nb": [2.89, 2.95, 3.0, 3.08]}, "guest's moment, μB": 0.0, "relaxation volume, Å³": 15.2, "atoms around the guest (x y z from it, Å)": "Al -2.14 1.81 -0.04; Al 2.59 1.23 0.04; Al 2.03 -2.04 -0.02; Nb -0.12 1.74 -2.30; Al -0.08 1.71 2.38; Nb 1.88 -0.23 2.26; Al -2.02 -2.16 -0.02; Al 1.91 -0.21 -2.28; Nb -2.04 -0.22 2.19; Al -2.02 -0.21 -2.23; Al -0.07 -2.14 2.16; Nb -0.07 -2.15 -2.21; Al 0.00 3.44 -0.01"}, "path": {"about": "Energies here are r²SCAN's with the quicker settings, over form A, which is the lowest with the final ones. These hops can be repeated without end, and each round advances the guest by 1.92 Å along [0 1 0] on average.", "forms": {"A": {"energy, eV": 0.0, "form": "The guest lies off the sites, 1.34 Å from the nearest. Empty sites: Al (1.3 Å from the guest), Al (1.4 Å from the guest)."}, "B": {"energy, eV": 1.74, "form": "The guest is on a site of Al, 0.03 Å from its centre. Empty site: Al (3.9 Å from the guest)."}}, "hops": [{"from": "A", "to": "B", "in which": "an atom of Al moves 2.44 Å and the guest moves 1.36 Å", "top, eV": 1.85}, {"from": "B", "to": "A", "in which": "an atom of Al moves 2.44 Å and the guest moves 1.36 Å", "top, eV": 1.85}]}, "run_times": ["r²SCAN relaxation of the perfect supercell, in our DFT code (108 atoms): 38 s on 16 vCPUs (AMD EPYC).", "r²SCAN single points at the full cutoff, on the fine mesh with a search for lower electronic states, and on the coarse mesh, in our DFT code, 6 runs (107 to 108 atoms): 25 to 35 s each on one H100.", "single points in PBEsol, RPBE, optB86b-vdW, in our DFT code, 4 runs (107 to 108 atoms): 9 to 17 s each on one H100.", "relaxations of a reference crystal or molecule in each functional, in our DFT code, 8 runs (1 to 4 atoms): 5 to 50 s each on 8 vCPUs (AMD EPYC, Intel Xeon).", "a search for forms and paths with the learned potential PET-OMat-S 1.0, which only proposes structures (107 atoms): 337 s on 8 vCPUs (AMD EPYC).", "a stretch of the search for the lowest path, which is many r²SCAN relaxations and elastic bands, in our DFT code (107 atoms): 122 s on one H100.", "a search for single sites' forms with the learned potential PET-OMat-S 1.0, which only proposes structures, 2 runs (107 to 108 atoms): 53 to 276 s each on 4 vCPUs (AMD EPYC, Intel Xeon).", "r²SCAN relaxations of one site, in our DFT code, 2 runs (107 to 108 atoms): 83 to 128 s each on 8 vCPUs (AMD EPYC, AMD EPYC 9755)."]}